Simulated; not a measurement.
{"formula": "Y2CrZnC", "space_group": "P4/mmm", "property": "magnetic ground state among collinear orders", "method": {"name": "r²SCAN", "program": "dft", "known_error": "On metals of V to Ni other than oxides and halides in our tests, it told rightly whether a magnet has a net moment or is an antiferromagnet in 82 of 96, made strong magnets' net moments 14% too large on average, and gave moments to 13 of 22 that have no magnetic order. Its competing phases and elements may have used any of our builds. Put on one zero, their energies agreed within 0.13 meV per atom in nine of ten, but about one magnetic run in fifty ended in another state."}, "notes": ["The moments are spins alone, and a site's is that within a sphere whose radius is about 0.4 of its atom's shortest bond.", "The polarisation is averaged over about 0.1 eV.", "Moments that are too large can reverse the polarisation's sign, as they do in iron.", "r²SCAN puts the magnetic metals Cr, Fe and Co too low in energy beside many of their compounds, so one that has been made can seem unstable, most of all where that element is among its competing phases.", "In our tests r²SCAN made most magnetic metals' net moments too large, a few by over half. A weak moment can be several times too large, and even a large one may not be real."], "caution": "Some of these results are doubtful; see the notes after them.", "structure": {"cell": {"a": 4.991, "c": 3.889}, "sites": [["Y", "2e", 0, 0.5, 0.5], ["Cr", "1a", 0, 0, 0], ["Zn", "1c", 0.5, 0.5, 0], ["C", "1b", 0, 0, 0.5]], "relaxed_in": "r²SCAN", "starting_structure": "a calculated one from the Alexandria database"}, "values": {"magnetic_order": "ferromagnetic", "kind_of_order_is_decided_in_this_method": true, "net_moment_μB_per_formula_unit": 2.39, "magnetisation_T": 0.29, "site_moments_μB": {"Y": -0.04, "Cr": 2.31, "Zn": -0.15, "C": -0.24}, "spin_polarisation_at_fermi_level_percent": 3, "list_of_orders": [{"order": "parallel spins", "energy_meV_per_magnetic_atom": 0}, {"order": "spins opposed in none of the Cr–Cr pairs at 3.89 Å and all at 4.99 Å", "energy_meV_per_magnetic_atom": 47}, {"order": "spins opposed in none of the Cr–Cr pairs at 3.89 Å and 1/4 at 4.99 Å", "energy_meV_per_magnetic_atom": 68}, {"order": "spins opposed in none of the Cr–Cr pairs at 3.89 Å and half at 4.99 Å", "energy_meV_per_magnetic_atom": 157}, {"order": "spins opposed in all of the Cr–Cr pairs at 3.89 Å and all at 4.99 Å", "energy_meV_per_magnetic_atom": 286}]}, "ground_state": {"method": "r²SCAN", "program": "dft", "energy_above_hull_meV_per_atom": 18}, "notes_on_the_results": {"notes": ["By their coarse meshes of k-points, the list's energies can be several meV off.", "This is the lowest state found from eight collinear starts. The list's distances and energies, per Cr, are from rougher runs with fewer k-points, on the structure relaxed from parallel spins. With the full k-points, and relaxed only where that promised a gain, the best other state lies 43 meV per Cr higher. The list leaves out further states, from +320 up."]}}